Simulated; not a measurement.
{"formula": "Cu2V2O7", "space_group": "C2/c", "property": "phonon spectrum", "method": {"name": "harmonic phonons by finite displacements in r²SCAN", "program": "The DFT code for the forces and phonopy 4.13 for the dynamical matrices, with our own scripts for the force constants, their interpolation and the sums", "known_error": "In our tests of r²SCAN on magnetic insulators, mostly with a U, the highest optical frequency at Γ, without any longitudinal shift, was typically 1% from the measured one and at worst 35% (17 crystals), and the entropy, which lacks the spins' part, up to 22% too low (4). Those tests had phonopy's usual interpolation, and not this one, which hasn't been tested against measurement. It's least sure for the softest sound waves, which it can make too stiff or too soft, and so for the displacements, above all in layers, chains or molecules."}, "notes": ["The force constants are from frozen waves at 6 distinct wavevectors, on a superlattice that is at least 11 Å across. One further wave was calculated apart, and the interpolation doesn't use it.", "The LO–TO splitting is from Born charges and ε∞ found by perturbation theory with PBEsol+U, on the crystal as relaxed in PBEsol+U, with a U of 7 eV on Cu and 2.4 eV on V, so the longitudinal modes and the highest frequency are less sure than the rest.", "The optical frequencies at Γ are without the shift of the longitudinal modes.", "The sums over the modes are given whether or not the crystal survives to each temperature, and leave out anharmonicity, thermal expansion and the spins' part.", "An instability between the calculated wavevectors could be missed, as could a weak one to a uniform strain.", "The Debye temperature is that of a Debye spectrum with the same mean frequency, and can lie far from the usual one, which rests on the sound waves.", "Wavevectors q are in the reciprocal axes of the conventional cell.", "The remaining notes are on the crystal's structure and ground state.", "r²SCAN can choose the wrong magnetic order, or give one to a crystal that really has none."], "caution": "The crystal's structure or ground state is in some doubt; see the notes after the results.", "structure": {"cell": {"a": 7.75, "b": 7.951, "c": 10.087, "beta": 109.86}, "sites": [["Cu", "8f", 0.1889, 0.0714, 0.4856], ["V", "8f", 0.2211, 0.2797, 0.7861], ["O", "4e", 0, 0.6307, 0.25], ["O", "8f", 0.1237, 0.0903, 0.1023], ["O", "8f", 0.2741, 0.405, 0.1371], ["O", "8f", 0.2394, 0.2512, 0.3731]], "relaxed_in": "r²SCAN", "starting_structure": "a calculated one from the Materials Project"}, "values": {"has_imaginary_modes": false, "highest_frequency_cm-1": 1006, "optical_frequencies_at_gamma_cm-1": [65, 79, 80, 82, 88, 91, 101, 116, 117, 118, 146, 154, 165, 179, 182, 198, 202, 213, 219, 221, 222, 244, 255, 256, 262, 271, 278, 297, 298, 302, 306, 327, 349, 354, 357, 358, 370, 376, 378, 402, 410, 420, 422, 454, 485, 500, 503, 572, 574, 670, 708, 726, 756, 790, 833, 836, 845, 854, 885, 931, 937, 950, 967], "highest_longitudinal_frequency_at_gamma_cm-1": 1006, "frequencies_at_zone_boundary_cm-1": {"q = (0, 0, 1/2)": [44, 44, 62, 62, 74, 74, 95, 95, 109, 109, 117, 117, 123, 123, 150, 150, 166, 166, 193, 193, 226, 226, 229, 229, 246, 246, 256, 256, 279, 279, 307, 307, 308, 308, 336, 336, 356, 356, 357, 357, 377, 377, 398, 398, 428, 428, 473, 473, 501, 501, 573, 573, 686, 686, 764, 764, 838, 838, 845, 845, 878, 878, 934, 934, 967, 967], "q = (1, 0, 0)": [49, 61, 83, 85, 87, 88, 90, 96, 112, 114, 120, 122, 128, 146, 149, 167, 174, 183, 189, 202, 206, 210, 219, 227, 236, 246, 253, 271, 271, 276, 300, 309, 313, 321, 325, 330, 333, 344, 351, 371, 374, 396, 401, 410, 416, 420, 448, 482, 500, 504, 583, 588, 676, 733, 757, 768, 800, 821, 845, 846, 874, 887, 924, 940, 967, 976], "q = (1/2, 1/2, 0)": [58, 66, 73, 81, 87, 87, 89, 101, 108, 115, 127, 139, 142, 142, 152, 155, 159, 166, 167, 174, 215, 217, 232, 236, 244, 249, 257, 258, 284, 285, 302, 306, 308, 312, 319, 322, 342, 346, 358, 366, 384, 386, 400, 406, 409, 436, 469, 470, 504, 508, 575, 576, 697, 702, 751, 772, 803, 829, 843, 848, 849, 889, 940, 943, 964, 984], "q = (1/2, 1/2, 1/2)": [62, 63, 71, 80, 87, 91, 93, 101, 111, 114, 116, 125, 128, 136, 153, 158, 174, 178, 183, 189, 208, 214, 227, 236, 242, 254, 260, 260, 264, 280, 301, 303, 307, 311, 333, 340, 342, 342, 354, 364, 376, 381, 401, 404, 411, 428, 474, 478, 500, 505, 574, 578, 677, 729, 747, 797, 807, 809, 833, 849, 852, 891, 939, 944, 960, 985], "q = (1, 0, 1/2)": [71, 71, 82, 82, 86, 86, 100, 100, 114, 114, 118, 118, 145, 145, 152, 152, 164, 164, 194, 194, 205, 205, 224, 224, 250, 250, 257, 257, 281, 281, 307, 307, 314, 314, 323, 323, 346, 346, 352, 352, 383, 383, 407, 407, 412, 412, 473, 473, 498, 498, 586, 586, 698, 698, 773, 773, 812, 812, 839, 839, 885, 885, 931, 931, 973, 973]}, "dispersion_cm-1": {"(ζ, 0, 0)": {"ζ = 0": [0, 0, 0, 65, 80, 82, 88, 90, 91, 101, 117, 117, 118, 146, 165, 168, 179, 182, 198, 202, 213, 219, 221, 222, 244, 255, 257, 262, 271, 278, 298, 301, 305, 306, 331, 349, 354, 357, 359, 370, 376, 378, 402, 410, 420, 423, 454, 485, 500, 503, 572, 574, 708, 711, 726, 790, 833, 833, 845, 854, 885, 889, 931, 937, 957, 967], "ζ = 1/2*": [45, 46, 56, 73, 76, 82, 90, 90, 111, 113, 115, 129, 129, 138, 145, 166, 178, 192, 192, 200, 204, 210, 220, 226, 239, 244, 256, 264, 274, 288, 299, 302, 311, 313, 332, 336, 344, 352, 353, 366, 378, 396, 403, 406, 407, 430, 452, 483, 503, 503, 576, 577, 688, 717, 752, 791, 797, 831, 846, 854, 879, 883, 929, 937, 965, 967], "ζ = 1": [49, 61, 83, 85, 87, 88, 90, 96, 112, 114, 120, 122, 128, 146, 149, 167, 174, 183, 189, 202, 206, 210, 219, 227, 236, 246, 253, 271, 271, 276, 300, 309, 313, 321, 325, 330, 333, 344, 351, 371, 374, 396, 401, 410, 416, 420, 448, 482, 500, 504, 583, 588, 676, 733, 757, 768, 800, 821, 845, 846, 874, 887, 924, 940, 967, 976]}, "(0, ζ, 0)": {"ζ = 0": [0, 0, 0, 65, 79, 80, 82, 88, 91, 101, 116, 117, 118, 146, 154, 165, 179, 185, 198, 202, 219, 221, 221, 222, 244, 255, 257, 262, 271, 280, 297, 298, 302, 306, 327, 349, 354, 357, 358, 370, 378, 381, 402, 410, 422, 425, 454, 485, 500, 515, 572, 575, 670, 708, 730, 756, 790, 836, 845, 854, 871, 885, 931, 950, 967, 1006], "ζ = 1/2*": [45, 68, 75, 83, 83, 94, 94, 98, 100, 123, 124, 135, 143, 150, 152, 155, 163, 165, 168, 174, 208, 220, 234, 234, 241, 250, 259, 269, 269, 285, 293, 303, 309, 319, 321, 336, 339, 345, 360, 363, 379, 385, 394, 414, 420, 422, 469, 472, 503, 510, 579, 581, 673, 732, 734, 756, 806, 817, 837, 846, 875, 886, 936, 946, 960, 994], "ζ = 1": [49, 61, 83, 85, 87, 88, 90, 96, 112, 114, 120, 122, 128, 146, 149, 167, 174, 183, 189, 202, 206, 210, 219, 227, 236, 246, 253, 271, 271, 276, 300, 309, 313, 321, 325, 330, 333, 344, 351, 371, 374, 396, 401, 410, 416, 420, 448, 482, 500, 504, 583, 588, 676, 733, 757, 768, 800, 821, 845, 846, 874, 887, 924, 940, 967, 976]}, "(0, 0, ζ)": {"ζ = 0": [0, 0, 0, 65, 80, 82, 83, 88, 91, 101, 116, 117, 118, 146, 158, 165, 179, 182, 198, 202, 213, 220, 221, 222, 244, 255, 257, 262, 271, 278, 298, 301, 305, 306, 330, 349, 354, 357, 366, 370, 376, 378, 402, 410, 420, 425, 454, 485, 500, 503, 572, 574, 677, 708, 726, 790, 832, 833, 845, 854, 881, 885, 931, 937, 967, 976], "ζ = 1/4*": [23, 34, 58, 63, 68, 76, 89, 92, 99, 102, 112, 118, 118, 147, 153, 157, 173, 176, 195, 196, 216, 221, 228, 232, 241, 252, 257, 257, 268, 292, 297, 301, 305, 313, 328, 347, 351, 357, 362, 364, 379, 379, 399, 402, 426, 427, 460, 483, 500, 502, 572, 574, 679, 697, 741, 782, 834, 836, 843, 851, 879, 882, 932, 936, 966, 972], "ζ = 1/2": [44, 44, 62, 62, 74, 74, 95, 95, 109, 109, 117, 117, 123, 123, 150, 150, 166, 166, 193, 193, 226, 226, 229, 229, 246, 246, 256, 256, 279, 279, 307, 307, 308, 308, 336, 336, 356, 356, 357, 357, 377, 377, 398, 398, 428, 428, 473, 473, 501, 501, 573, 573, 686, 686, 764, 764, 838, 838, 845, 845, 878, 878, 934, 934, 967, 967]}}, "density_of_states": {"bin_width_cm-1": 100, "percent_of_modes": [11, 18, 16, 18, 9, 6, 2, 5, 9, 6, 0]}, "mean_frequency_cm-1": 386, "mean_frequency_by_element_cm-1": {"Cu": 199, "V": 407, "O": 433}, "debye_temperature_of_the_mean_frequency_K": 740, "widest_gap_cm-1": 82, "branch_groups": [{"branches": 46, "range_cm-1": [0, 438], "kinetic_energy_percent": {"O": 58, "Cu": 25, "V": 17}}, {"branches": 2, "range_cm-1": [448, 485], "kinetic_energy_percent": {"O": 87}}, {"branches": 2, "range_cm-1": [497, 515], "kinetic_energy_percent": {"O": 88, "Cu": 10}}, {"branches": 2, "range_cm-1": [572, 588], "kinetic_energy_percent": {"O": 55, "V": 44}}, {"branches": 10, "range_cm-1": [670, 915], "kinetic_energy_percent": {"O": 76, "V": 24}}, {"branches": 4, "range_cm-1": [924, 1006], "kinetic_energy_percent": {"O": 82, "V": 18}}], "zero_point_energy_meV_per_atom": 71.8, "vibrational_free_energy_meV_per_atom": {"50 K": 71, "100 K": 70, "200 K": 59, "298 K": 42, "600 K": -47, "1000 K": -219}, "vibrational_entropy_J_per_K_mol_atoms": {"50 K": 1.7, "100 K": 5.8, "200 K": 13.8, "298 K": 20.5, "600 K": 35.0, "1000 K": 47.0}, "isochoric_heat_capacity_J_per_K_mol_atoms": {"50 K": 3.5, "100 K": 8.4, "200 K": 14.9, "298 K": 18.4, "600 K": 22.7, "1000 K": 24.0}, "isochoric_specific_heat_at_298_K_J_per_g_K": 0.594, "mean_on_site_force_constant_N_per_m": {"Cu": 199, "V": 740, "O": 249}, "rms_displacement_along_one_axis_at_298_K_Å": {"Cu": 0.092, "V": 0.083, "O": 0.12}, "rms_displacement_along_one_axis_at_0_K_Å": {"Cu": 0.044, "V": 0.04, "O": 0.065}, "rms_displacement_by_axis_at_298_K_Å": {"Cu": {"a": 0.111, "b": 0.077, "c": 0.076}, "V": {"a": 0.095, "b": 0.08, "c": 0.07}, "O": {"a": 0.138, "b": 0.105, "c": 0.106}}}, "ground_state": {"method": "r²SCAN", "program": "dft", "energy_above_hull_meV_per_atom": 0, "magnetic_order": "antiferromagnetic"}, "notes_on_the_results": {"notes": ["For the interpolation, each force constant, apart from the dipoles' part, which is summed by Ewald's method, is shared among its pair's periodic images, with weights that fall as the seventh power of their distance, and the shares are then adjusted to meet Born and Huang's conditions of rotational invariance and zero stress. That leaves the modes at the superlattice's own wavevectors as they were calculated.", "Calculated apart, the lowest mode is 21 cm⁻¹ at q = (0, 1/4, 0), where the interpolation gives 24.", "The zone's boundary is listed only where a wave doubles the cell. The softest mode there has 40% of its kinetic energy on Cu, 32% on O and 27% on V, and moves the atoms mostly along a. O moves furthest.", "The forces are those of its calculated antiferromagnetic order at 0 K.", "The dispersion's lines are in the reciprocal axes of the conventional cell, and run from Γ up to the wave that doubles the primitive cell. A point with * is interpolated, which is least sure for the lowest branches, and can make a real mode imaginary, or an imaginary one real. At ζ = 0 the longitudinal modes have their shift for that direction.", "The remaining notes are on the crystal's structure and ground state.", "The crystal's relaxation moved far from the starting structure.", "Without a U, the gap in r²SCAN of a compound with moments on an open d shell can be several times too narrow."]}, "run_times": {"this_property": ["r²SCAN single point, 170 runs (spin-polarised): from 28 s (22 atoms, 96 k-points) to 9.1 min (176 atoms, 12 k-points) on 16 vCPUs (AMD EPYC), summing to 5.0 h.", "PBEsol+U single point, 4 runs (22 atoms, spin-polarised): from 17 s (24 k-points, light settings) to 33 s (30 k-points) on 4 vCPUs (AMD EPYC), summing to 96 s.", "PBEsol+U single point (22 atoms, 144 k-points, spin-polarised): 28 s on 16 vCPUs (AMD EPYC).", "PBEsol+U search for the lowest filling of the orbitals, 2 runs (22 atoms, 9 k-points, spin-polarised, light settings): 16 to 30 s each on 4 vCPUs (AMD EPYC).", "PBEsol+U relaxation (22 atoms, 30 k-points, spin-polarised, 8 steps): 23 s on 16 vCPUs (AMD EPYC).", "PBEsol+U single point with band energies, 3 runs (22 atoms, 144 k-points, spin-polarised): from 21 s (bands at 10 k-points) to 54 s (bands at 79 k-points) on 16 vCPUs (AMD EPYC), summing to 1.8 min.", "PBEsol+U DFPT permittivity and Born charges with their ground state (22 atoms, 48 k-points, further k-points of its own for the field's response, spin-polarised): 59 s on 16 vCPUs (AMD EPYC).", "phonopy, phonon spectrum and thermal properties from given force constants (22 atoms): 6 s on 4 vCPUs (AMD EPYC).", "phonopy, phonon spectrum and thermal properties from given force constants (22 atoms): 56 s on 1 vCPU (Intel Xeon).", "phonopy, phonon density of states from given force constants (22 atoms): 17 s on 1 vCPU (Intel Xeon).", "phonopy, phonon dispersion from given force constants (22 atoms): 1 s on 1 vCPU (Intel Xeon).", "Together these used 82 vCPU-hours."]}}